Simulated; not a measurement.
{"formula": "C14H18Br2N2Pd", "space_group": "P-1", "property": "refractive index and optical absorption", "method": {"name": "r²SCAN+rVV10 by independent particles, moved to HSE06's gap, without excitons, local fields, phonons or spin–orbit coupling", "program": "dft", "known_error": "In our tests on three crystals of molecules or rare-gas atoms the refractive index was 6 to 9% too high, partly because their relaxed cells are denser than the measured ones."}, "notes": ["The onsets rest on HSE06's gap, which is too narrow in such crystals, and leave out excitons, which lower a real edge and so take back much of that error, or reverse it. In our two tests, that gap lay 0.3 and 0.4 eV above the measured edge of absorption.", "Coordinates of k are in the reciprocal axes of the conventional cell.", "The remaining notes are on the crystal's structure and ground state.", "In a crystal of molecules, the gap in r²SCAN+rVV10 was typically 35 to 45% narrower than by G₀W₀ in our tests."], "caution": "Some of these results are doubtful; see the notes after them.", "structure": {"cell": {"a": 7.48, "b": 7.888, "c": 7.794, "alpha": 112.85, "beta": 114.56, "gamma": 94.99}, "sites": [["N", "2i", 0.1104, 0.267, 0.2547], ["H", "2i", 0.0446, 0.7054, 0.3774], ["H", "2i", 0.1275, 0.7098, 0.1075], ["H", "2i", 0.2047, 0.5167, 0.9723], ["H", "2i", 0.2372, 0.0331, 0.4449], ["H", "2i", 0.2845, 0.7501, 1.0015], ["H", "2i", 0.3479, 0.78, 0.7245], ["H", "2i", 0.3882, 0.071, 0.3314], ["H", "2i", 0.4882, 0.5145, 0.7632], ["H", "2i", 0.4908, 0.1942, 0.6127], ["Pd", "1a", 0, 0, 0], ["C", "2i", 0.0285, 0.408, 0.232], ["C", "2i", 0.114, 0.5949, 0.3993], ["C", "2i", 0.1577, 0.6443, 0.9744], ["C", "2i", 0.2709, 0.3031, 0.4426], ["C", "2i", 0.2808, 0.6353, 0.592], ["C", "2i", 0.3522, 0.1412, 0.4594], ["C", "2i", 0.358, 0.4873, 0.6142], ["Br", "2i", 0.2172, 0.1107, 0.8748]], "relaxed_in": "r²SCAN+rVV10", "starting_structure": "a measured one from the Crystallography Open Database"}, "values": {"refractive_index_at_long_wavelengths": 1.82, "electronic_permittivity": 3.31, "refractive_index_at_589_nm": 1.86, "refractive_index_at_589_nm_by_polarisation": {"at 22° from a": 1.78, "at 47° from b": 1.87, "at 45° from b": 1.93}, "birefringence_at_long_wavelengths": 0.146, "birefringence_at_589_nm": 0.152, "abbe_number": 25, "onset_of_direct_absorption_at_1_per_μm_eV": 4.09, "onset_above_band_gap_eV": 0.4, "onset_of_direct_absorption_at_10_per_μm_eV": 4.73, "direct_absorption_at_589_nm_per_μm": 0, "efficiency_of_an_ideal_solar_cell_0.5_μm_thick_by_direct_absorption_percent": 0.1}, "ground_state": {"method": "r²SCAN+rVV10", "program": "dft", "energy_above_hull_meV_per_atom": 140, "magnetic_order": "none"}, "notes_on_the_results": {"notes": ["Every transition is moved up by 1.24 eV, which makes the least direct gap 3.76 eV, as in HSE06. The band gap in HSE06 is 3.69 eV, and without phonons nothing is absorbed between the two.", "The transition across r²SCAN+rVV10's least direct gap, at the zone-boundary point k = (0.5, 0.5, −0.5), is forbidden or nearly so: its Kane energy 2|p|²/m is under 0.01 eV. The first transition at that point whose mean Kane energy is 1 eV or more lies 1.63 eV higher.", "Direct absorption that is under 1 per μm, but can still matter in a thick piece, begins at the least direct gap of 3.76 eV.", "Some polarisation reaches 1 per μm at 4.06 eV, but from 4.18 to 4.48 eV none does, and only at 4.57 eV do they all. The first polarisation lies at 56° from b and the last at 24° from c, 70° apart. In between, the strongest absorption falls back to 0.00 per μm, at 4.30 eV.", "Up to 11 eV, the mean ε₂, smoothed by 0.1 eV, has peaks of 0.62 at 4.8 eV, 6.3 at 5.4 eV, 5.0 at 6.1 eV and 2.4 at 8.0 eV.", "Spin–orbit coupling, which is left out, narrows the band gap by 0.06 eV, and may move the onsets by as much.", "A weaker band lies below the main absorption, and the onset at 1 per μm may be either's."]}, "run_times": {"this_property": ["HSE06 single point with band energies (37 atoms, 3×3×3 k-mesh, bands at 8 k-points): 24 s on 16 vCPUs (AMD EPYC).", "r²SCAN+rVV10 single point with independent-particle optics (37 atoms, 48 k-points, 153 bands, k·p interpolation between the k-points): 27 s on 16 vCPUs (AMD EPYC).", "r²SCAN+rVV10 single point with independent-particle optics (37 atoms, 48 k-points, 1 k-point for the optics, 58 empty bands): 23 s on 16 vCPUs (AMD EPYC).", "Together these used 20 vCPU-minutes."]}}